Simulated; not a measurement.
{"material": "amorphous Ta₅₀La₂₅Nb₂₅ oxide", "nominal_atomic_percent": {"La": 7.69, "Nb": 7.69, "O": 69.23, "Ta": 15.38}, "how_its_cells_were_made": "The learned potential PET-MAD-S 1.6 cooled 6 melts of about 104 atoms (starting temperature 3900 to 4400 K) at 86 to 97 K/ps, with its pressure corrected to DFT's, to 45% of their starting temperature, and then to 300 K in a few ps. VASP, in r²SCAN+rVV10 without spin, then relaxed each glass's atoms and volume at 0 K. Springs kept the hot anions from pairing. So fast a quench leaves more disorder than a real glass has, and the composition may really crystallise or unmix.", "cell": "Number 6 of 6. One cell's values scatter about the glass's.", "atoms_in_the_cell": {"La": 8, "Nb": 8, "O": 72, "Ta": 16}, "structure": {"method": "A learned potential's quench, last relaxed in r²SCAN+rVV10 by our DFT code.", "cubic_cell_side_angstrom": 11.342, "positions_angstrom": {"La": [[0.18, 8.99, 0.66], [5.23, 9.57, 1.96], [6.14, 6.77, 8.1], [4.39, 3.2, 2.11], [8.72, 4.21, 7.42], [8.44, 3.63, 3.07], [6.31, 10.18, 9.52], [2.89, 4.07, 10.12]], "Nb": [[4.11, 6.16, 4.84], [7.6, 2.64, 11.12], [5.09, 2.42, 5.25], [0.93, 3.56, 2.72], [9.84, 7.53, 6.01], [10.46, 3.89, 11.09], [9.0, 0.91, 8.83], [2.69, 6.49, 1.25]], "O": [[8.42, 4.23, 0.32], [4.4, 5.12, 0.39], [10.02, 10.71, 0.6], [9.62, 2.51, 10.1], [8.91, 8.43, 4.54], [7.2, 9.77, 0.49], [2.16, 4.46, 1.5], [8.72, 10.72, 3.03], [2.46, 8.33, 0.31], [4.87, 4.07, 8.75], [10.37, 0.04, 5.38], [7.36, 2.68, 9.08], [2.38, 1.47, 8.78], [6.83, 7.52, 2.42], [4.17, 1.77, 6.94], [10.41, 5.67, 10.35], [8.02, 5.64, 9.14], [3.61, 10.47, 6.08], [6.48, 9.81, 4.07], [5.92, 2.75, 0.33], [7.87, 0.61, 10.57], [5.5, 6.06, 6.04], [10.18, 10.84, 9.15], [1.7, 6.11, 10.7], [0.04, 7.48, 7.48], [3.8, 1.61, 4.12], [7.75, 8.27, 9.35], [1.28, 4.44, 4.23], [0.63, 10.79, 3.14], [0.02, 8.79, 5.16], [1.73, 0.79, 5.53], [10.47, 8.07, 9.84], [4.44, 4.08, 4.78], [11.09, 2.27, 3.71], [1.51, 8.33, 9.12], [1.36, 7.04, 2.24], [6.34, 2.32, 3.77], [5.06, 1.07, 9.44], [4.36, 10.36, 11.03], [10.68, 3.94, 1.66], [1.83, 10.69, 10.71], [9.7, 1.92, 7.38], [8.45, 1.81, 1.36], [9.33, 3.64, 5.29], [6.38, 4.69, 2.35], [2.54, 5.99, 5.79], [1.0, 10.54, 7.56], [4.42, 8.14, 4.7], [6.45, 0.32, 2.18], [9.09, 5.91, 3.24], [3.39, 10.57, 3.08], [2.0, 1.95, 2.44], [8.57, 1.47, 4.53], [5.97, 9.03, 7.1], [10.91, 5.99, 5.49], [4.57, 8.01, 9.49], [3.29, 2.03, 0.1], [3.96, 5.84, 2.93], [6.89, 6.56, 11.2], [1.9, 5.37, 8.16], [0.48, 3.16, 6.28], [10.9, 5.08, 7.93], [10.36, 8.69, 2.57], [3.46, 10.47, 8.64], [8.41, 6.58, 6.65], [4.44, 7.52, 1.27], [9.62, 9.12, 7.17], [0.74, 3.34, 10.6], [6.47, 2.99, 6.61], [7.6, 0.16, 7.99], [9.18, 7.42, 0.81], [5.91, 0.35, 5.46]], "Ta": [[5.58, 2.48, 8.26], [7.14, 0.38, 3.94], [2.22, 0.48, 3.68], [0.89, 4.97, 6.33], [11.08, 9.32, 8.31], [5.23, 9.66, 5.56], [0.53, 6.39, 9.1], [8.63, 6.98, 10.33], [10.53, 9.98, 4.09], [10.34, 1.98, 5.42], [8.34, 11.15, 1.09], [3.1, 9.01, 10.0], [5.81, 6.14, 1.3], [8.72, 7.57, 2.7], [3.22, 0.58, 10.3], [2.55, 0.26, 7.21]]}}, "density": {"method": "The volume that VASP's r²SCAN+rVV10 gave after the learned potential's quench.", "known_error": "It was 4% from the measured density (root mean square) in 45 oxide glasses and dense films.", "g_per_cm3": 6.72}, "thermal_conductivity": {"method": "Calculated by the harmonic theory of Allen and Feldman, in r²SCAN+rVV10 without spin, by our plane-wave PAW DFT code. That relaxed the cell's atoms again at its volume, to 0.003 eV/Å, and found its force constants by perturbation theory, at 500 eV and Γ. They were interpolated to 4×4×4 wavevectors, with the long-ranged forces of the Born charges. A mode's diffusivity sums its couplings to the others by the heat flux, and we gave that sum's delta function a Gaussian's standard deviation of 1 meV, which is four spacings of the lower half of the modes. The modes have Bose–Einstein statistics, and the structure is frozen at every temperature. Anharmonicity, the long free paths of sound waves, any electrons' heat and a film's interfaces are left out.", "known_error": "It usually reads low, and it failed its check on films. For about 55 bulk oxide glasses at room temperature, it gave a median 0.8 of the measured value, and 0.65 to 1.1 for eight in ten. About a quarter of those were measured as diffusivities, which we multiplied by our own heat capacities. For 19 oxide and nitride films the median was 0.8 too, but that range was 0.5 to 1.6, and it predicted the changes between one laboratory's films no better than assuming none. In–Zn and In–Ga–Zn oxides read 0.45 to 0.75, and no oxide of Hf or Zr could be checked. Other temperatures are nearly unchecked, and the cold values can be much lower still, as Si₃N₄'s was at 100 K.", "at_300_k_w_per_m_k": 0.701, "along_x_y_and_z_at_300_k_w_per_m_k": [0.721, 0.707, 0.674], "by_temperature_w_per_m_k": {"100 K": 0.376, "150 K": 0.501, "200 K": 0.59, "250 K": 0.654, "300 K": 0.701, "400 K": 0.761, "500 K": 0.795, "600 K": 0.816}}, "dielectric_response": {"method": "Perturbation theory in r²SCAN+rVV10 by our DFT code, on a shifted 2×2×2 mesh, with the ions' part from the harmonic modes at Γ. One soft mode can dominate that part in a cell.", "known_error": "These weren't themselves checked against measurements. In 356 oxide cells both constants were a median 2% above those of a method in VASP, whose static constant erred by about 25% against measured oxides. That one was 1.6 to 1.8 times too high for five of nine films with much La or Zr, and only 0.4 to 0.6 of the four highest measured constants, those of Nb₂O₅, SrTa₂O₆, LaLuO₃ and a bismuth borate.", "electronic_dielectric_constant": 4.38, "static_dielectric_constant": 23.6, "mean_born_charges_e": {"La": 4.55, "Nb": 5.82, "O": -2.47, "Ta": 5.92}}, "run_times": ["r²SCAN+rVV10 relaxation, perturbation theory with a field and Allen–Feldman sums in our DFT code (104 atoms): 630 s on 16 vCPUs (AMD EPYC)."]}